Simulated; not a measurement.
{"formula": "C6H6BrCdNO3", "space_group": "P-1", "property": "Seebeck coefficient against doping and temperature", "of": {"carriers": "holes"}, "method": {"name": "Boltzmann equation at a constant relaxation time, on r²SCAN's bands with spin–orbit coupling and without rVV10", "program": "The DFT code and BoltzTraP2 26.3.1", "known_error": "In our only tests with gaps over 1 eV in r²SCAN, on three oxides and TiCoSb, whose gaps reach 2.2 eV, it fell short of all 14 measured coefficients, typically by a third. Our checks add no k-points between the lines that a note describes, so a value can occasionally be off by several times what they show, above all where many bands cross near an edge, as in a supercell."}, "notes": ["Each mass is that of one parabolic band with as many holes and the same conductivity or Seebeck coefficient.", "The values without an axis are for grains of all orientations side by side. In so low a symmetry the axes are the conductivity's principal ones, which are found anew at each doping and temperature.", "While one sign of carrier conducts, the coefficient depends on how the relaxation time changes with energy, and not on its length. The second set of values has scattering in proportion to the density of states, which in doped crystals missed measurements by more, nearly always falling short, and sometimes had the wrong sign.", "Doping only moves the Fermi level in the static crystal's bands, which is crude at 10²¹ per cm³. Phonon drag and polarons are left out, and whether the crystal can be so doped or so heated isn't calculated.", "The remaining notes are on the crystal's structure and ground state.", "The gap in r²SCAN+rVV10 is typically 20 to 30% too narrow, by our tests."], "caution": "Some of these results are doubtful; see the notes after them.", "structure": {"cell": {"a": 6.941, "b": 7.99, "c": 8.8, "alpha": 74.05, "beta": 92.03, "gamma": 66.51}, "sites": [["N", "2i", 0.2125, 0.1603, 0.2018], ["H", "2i", 0.1431, 0.2978, 0.3734], ["H", "2i", 0.2928, 0.5952, 0.9436], ["H", "2i", 0.2815, 0.0433, 0.0181], ["H", "2i", 0.3422, 0.3168, 0.8429], ["H", "2i", 0.3486, 0.3775, 0.5287], ["H", "2i", 0.3696, 0.1705, 0.621], ["Cd", "2i", 0.1941, 0.8911, 0.3633], ["C", "2i", 0.1905, 0.306, 0.2564], ["C", "2i", 0.2028, 0.6204, 0.235], ["C", "2i", 0.2215, 0.4637, 0.168], ["C", "2i", 0.267, 0.1652, 0.0565], ["C", "2i", 0.2734, 0.4707, 0.0158], ["C", "2i", 0.2989, 0.3181, 0.9599], ["O", "2i", 0.1876, 0.7769, 0.1428], ["O", "2i", 0.2055, 0.589, 0.3859], ["O", "2i", 0.4346, 0.2587, 0.618], ["Br", "2i", 0.2427, 0.9253, 0.6582]], "relaxed_in": "r²SCAN+rVV10", "starting_structure": "a measured one from the Crystallography Open Database"}, "values": {"net_doping_per_cm3": [1e+18, 1e+19, 1e+20, 1e+21], "seebeck_coefficient_microvolt_per_K": {"300 K": [726, 528, 331, 144], "600 K": [782, 584, 385, 186], "900 K": [807, 609, 410, 210]}, "seebeck_coefficient_with_scattering_by_density_of_states_microvolt_per_K": {"300 K": [667, 469, 273, 100], "600 K": [754, 556, 358, 166], "900 K": [792, 594, 396, 199]}, "seebeck_coefficient_by_axis_microvolt_per_K": {"best conducting": {"300 K": [733, 534, 338, 149], "600 K": [783, 585, 386, 186], "900 K": [804, 605, 406, 205]}, "second": {"300 K": [716, 518, 321, 132], "600 K": [770, 572, 373, 174], "900 K": [794, 596, 397, 196]}, "third": {"300 K": [716, 518, 322, 146], "600 K": [814, 616, 418, 228], "900 K": [859, 660, 462, 266]}}, "conductivity_over_relaxation_time_1e18_per_ohm_m_s": {"300 K": [0.0049, 0.048, 0.48, 4.2], "600 K": [0.0032, 0.032, 0.31, 2.8], "900 K": [0.0023, 0.023, 0.23, 2.1]}, "conductivity_over_relaxation_time_by_axis_1e18_per_ohm_m_s": {"best conducting": {"300 K": [0.0089, 0.089, 0.88, 7.9], "600 K": [0.0061, 0.06, 0.6, 5.5], "900 K": [0.0044, 0.044, 0.43, 4.0]}, "second": {"300 K": [0.0044, 0.044, 0.43, 3.6], "600 K": [0.0027, 0.027, 0.26, 2.3], "900 K": [0.0018, 0.018, 0.18, 1.6]}, "third": {"300 K": [0.0012, 0.012, 0.12, 0.94], "600 K": [0.00084, 0.0084, 0.083, 0.78], "900 K": [0.00075, 0.0075, 0.075, 0.73]}}, "fermi_level_below_the_valence_band_top_eV": {"300 K": [-0.16, -0.1, -0.04, 0.03], "600 K": [-0.38, -0.26, -0.14, -0.01], "900 K": [-0.61, -0.43, -0.25, -0.06]}, "conductivity_mass_in_electron_masses": {"300 K": [5.8, 5.8, 5.9, 6.8], "600 K": [8.8, 8.9, 8.9, 9.9], "900 K": [12, 12, 12, 13]}, "seebeck_mass_in_electron_masses": {"300 K": [6.1, 6.1, 6.1, 5.7], "600 K": [4.7, 4.7, 4.6, 4.3], "900 K": [3.8, 3.8, 3.8, 3.5]}, "highest_power_factor_over_relaxation_time_1e10_W_per_m_K2_s": {"300 K": 9.0, "600 K": 9.9, "900 K": 9.3}, "doping_at_that_power_factor_per_cm3": {"300 K": 7e+20, "600 K": 9e+20, "900 K": 1e+21}, "seebeck_coefficient_at_that_power_factor_microvolt_per_K": {"300 K": 174, "600 K": 196, "900 K": 210}, "gap_of_these_bands_eV": 3.67}, "ground_state": {"method": "r²SCAN+rVV10", "program": "dft", "energy_above_hull_meV_per_atom": 164, "magnetic_order": "none"}, "notes_on_the_results": {"notes": ["The holes are so heavy that they may hop rather than move in bands, which the calculation assumes.", "The bands have a gap of 3.67 eV, against a gap of 3.68 eV without spin–orbit coupling.", "Within 0.3 eV of their top, the valence bands have maxima at the zone-boundary point k = (0, 0, 0.5) (one valley), at the zone-boundary point k = (0.5, 0, −0.5) (one valley, 0.04 eV lower), at a point near k = (−0.28, 0.25, 0.5) (2 valleys, 0.21 eV lower) and at a point near k = (0.23, −0.25, 0.31) (2 valleys, 0.27 eV lower). Here k is in the reciprocal axes of the conventional cell. Valleys with a barrier of under 15 meV between them count as one. Where two bands cross, the interpolation can make the crossing look like a valley.", "The sums count the calculated bands' states within 1.2 eV of the band edges, with BoltzTraP2's limit on the Fermi function's argument (fd._FD_XMAX) set to 60. For the second set, our script finds the mean squared velocity at each energy in bins of 0.005 meV, on up to eight randomly shifted k-meshes.", "BoltzTraP2 interpolated the bands from 482 k-points that symmetry leaves distinct, and misses further points near the edges by about 1 meV. The crystal's lattice planes lie up to 8.3 Å apart, so each k-point near a band edge was put on a line of 16 across the zone, at right angles to those planes. As a check, the sums were repeated with lines of half as many, and with a Fourier series that is smoother from one line to the next, each time with other random shifts. That changes the given tables of Seebeck coefficients and conductivities by 1% or less, with a coefficient's size taken as at least 86 μV/K and at most 500.", "The highest power factor is sought among the dopings of 10¹⁷ to 10²¹ per cm³ that give the coefficient the carriers' own sign, and leave the Fermi level within 0.5 eV of the gap. At 900 K it is still rising at one of those limits."]}, "run_times": {"this_property": ["r²SCAN single point, 2 runs (36 atoms): 10 s (24 k-points) and 17 s (120 k-points) on 16 vCPUs (AMD EPYC).", "r²SCAN single point with band energies, 2 runs (36 atoms, 24 k-points): 10 s (bands at 7 k-points) and 14 s (bands at 106 k-points) on 16 vCPUs (AMD EPYC).", "r²SCAN+SOC single point with band energies, 2 runs (36 atoms, 24 k-points): 33 s (bands at 61 k-points) and 67 s (bands at 73 k-points) on 16 vCPUs (AMD EPYC).", "r²SCAN+SOC single point with band energies, 2 runs (36 atoms, 24 k-points, bands at 191 k-points): 2.3 to 3.5 min each on 16 vCPUs (Intel Xeon).", "BoltzTraP2, band interpolation and Boltzmann transport, 3 runs (36 atoms, 18 bands): from 16 s (242 irreducible k-points) to 21 s (482 irreducible k-points) on 4 vCPUs (AMD EPYC), summing to 56 s.", "BoltzTraP2, band interpolation and search for valleys (36 atoms, 18 bands, 106 irreducible k-points): 2 s on 4 vCPUs (AMD EPYC).", "Together these used 2.3 vCPU-hours."]}}